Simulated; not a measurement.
{"formula": "CaAl4O7", "space_group": "C2/c", "property": "vacancy", "of": {"defect": "Ca vacancy", "charge": 0}, "method": {"name": "r²SCAN supercell, relaxed in a fixed cell", "program": "dft", "known_error": "In 25 pure metals the vacancy's energy was 0.3 eV from the measured one on average and up to 1.1 eV off, and five vacancies other than O's in compounds with a gap were 0.2 to 1.1 eV too low; no alloy or metallic compound was checked, and of magnetic compounds only two oxides, whose O vacancies were 0.3 and 0.9 eV too high."}, "notes": ["It is in a supercell of 96 atoms that repeats every 10.4 Å.", "In the compound the chemical potential of Ca is at most its element's, and wherever it is lower, the vacancy costs less by as much.", "Only the neutral defect was calculated, though in a crystal with a gap a charged one may cost less.", "The remaining notes are on the crystal's structure and ground state.", "The gap in r²SCAN is typically 20 to 30% too narrow, by our tests."], "caution": "Some of these results are doubtful; see the notes after them.", "values": {"formation_energy_with_its_atom_put_in_its_element_eV": 11.24, "the_same_with_no_atom_moved_eV": 12.15, "element_as": "fcc Ca (space group Fm-3m)", "change_of_net_moment_muB": null}, "structure": {"cell": {"a": 12.855, "b": 8.876, "c": 5.449, "beta": 106.51}, "sites": [["Ca", "4e", 0, 0.1937, 0.25], ["Al", "8f", 0.1204, 0.4405, 0.7442], ["Al", "8f", 0.1632, 0.0861, 0.8038], ["O", "4e", 0, 0.4681, 0.25], ["O", "8f", 0.1152, 0.0532, 0.0689], ["O", "8f", 0.1185, 0.2549, 0.6489], ["O", "8f", 0.1929, 0.4436, 0.0808]], "relaxed_in": "r²SCAN", "starting_structure": "a measured one from the Crystallography Open Database"}, "ground_state": {"method": "r²SCAN", "program": "dft", "energy_above_hull_meV_per_atom": 3, "magnetic_order": "none"}, "notes_on_the_results": {"notes": ["Relaxing moves the nearest atoms: 5 O by 0.17 Å outwards on average.", "It has no moment. A state with 2.0 μB lies 0.31 eV lower in this cell. It was set aside, since it lies higher once each has its estimated correction for band filling. That estimate is rough for such a vacancy, so its moment is unsure. The crystal's gap in r²SCAN is 4.77 eV, and the vacancy leaves 2.0 holes in the valence band or near it. Electrons or holes crowd the band of so small a cell, and an estimate of that, 0.48 eV, has been taken off the energy. Even so, the vacancy's energy can lie 0.5 eV from a lone one's.", "Many real oxides, nitrides and halides trap a hole on one or two anions beside a cation's vacancy, and a functional without exact exchange tends to spread it. So such a vacancy's empty levels may lie much deeper in the gap, and nothing here shows that it is a shallow acceptor.", "A learned potential (PET-OMat) gave DFT its first guess, and found no other low minimum by pushing the atoms around this vacancy. From the undistorted crystal, DFT reached the same energy. Four further starting structures for DFT had a new bond between two of the vacancy's anions. Those gave no clearly lower form."]}, "run_times": {"this_property": ["The learned potential PET-OMat, relaxations of a supercell with a vacancy (95 atoms, 1 defect position): 65 s on 16 vCPUs (Intel Xeon).", "r²SCAN relaxation in a fixed cell, 13 runs (8 k-points): from 26 s (96 atoms, 5 steps) to 2.5 min (95 atoms, spin-polarised, 9 steps) on 16 vCPUs (AMD EPYC), summing to 18 min.", "r²SCAN single point, 14 runs (95 atoms): from 19 s (8 k-points) to 75 s (8 k-points, spin-polarised) on 16 vCPUs (AMD EPYC), summing to 12 min.", "r²SCAN single point, 2 runs (24 atoms): 13 s (72 k-points) and 14 s (32 k-points) on 4 vCPUs (AMD EPYC).", "Together these used 8.4 vCPU-hours.", "Its runs, timed or not, include those on the perfect crystal, but not any shared ones behind its element's energy."]}}